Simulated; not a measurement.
{"formula": "Nd3Cu3Sb4", "space_group": "I-43d", "property": "band gap under pressure", "method": {"name": "r²SCAN, from cells of slightly less and more volume with the shape and atoms relaxed, at 0 K", "program": "our DFT code", "known_error": "In our tests of r²SCAN on nine mostly stiff crystals without moments, the gap's dE/d ln V was on average 1.0 eV from the measured one and its dE/dP 7 meV per GPa, though a soft crystal's error per GPa can be many times that; none of those tests used our PAW files with 4f in the core."}, "notes": ["With 4f held in the core, the band edges are those of the other electrons, and the real crystal may have a 4f level between them.", "The slopes leave out spin–orbit coupling, which can change them.", "The remaining notes are on the crystal's structure and ground state.", "Nd is calculated as trivalent, with its 4f electrons held in the core, so their moment and levels are left out. Its PAW file is pslibrary's, regenerated with an added f projector that was set by agreement with VASP.", "The ground state's values with spin–orbit coupling are our DFT code's without it, plus the changes that VASP finds in r²SCAN, since our DFT code can't add it with our PAW files that hold 4f electrons in the core."], "caution": "Some of these results are doubtful; see the notes after them.", "structure": {"cell": {"a": 9.748}, "sites": [["Nd", "12a", 0.375, 0, 0.25], ["Cu", "12b", 0.875, 0, 0.25], ["Sb", "16c", 0.0784, 0.0784, 0.0784]], "relaxed_in": "r²SCAN", "starting_structure": "a calculated one from the Materials Project"}, "values": {"gap_slope_with_pressure_meV_per_GPa": -1.3, "gap_slope_with_log_volume_eV": 0.1, "least_direct_gap_slope_with_log_volume_eV": -0.75, "hydrostatic_bulk_modulus_GPa": 78.2}, "ground_state": {"method": "r²SCAN", "program": "our DFT code", "energy_above_hull_meV_per_atom": 0, "band_gap_eV": 0.33, "band_gap_with_spin_orbit_eV": 0.23, "magnetic_order_without_4f_moments": "none"}, "notes_on_the_results": {"notes": ["With 1% less and more volume (steps of 0.01 in ln V), and the shape and atoms relaxed, the pressure changes by +0.80 and −0.77 GPa, which is a bulk modulus of 78.2 GPa.", "The r²SCAN gap changes by 0 meV when squeezed and by +2 meV when stretched, so dE/d ln V is 0.10 eV and dE/dP is −1.3 meV per GPa. The two sides differ, so that slope is rough.", "The least direct gap changes by +9 meV when squeezed and by −6 meV when stretched, so its dE/d ln V is −0.75 eV and its dE/dP is 9.5 meV per GPa.", "A slope of under 1 eV in the volume is within the method's error, so even its sign is unsure.", "The remaining notes are on the crystal's structure and ground state.", "The ground state's band edges weren't searched for again with spin–orbit coupling, so its gap with that may be too wide.", "Without spin–orbit coupling, a narrow gap in r²SCAN of a compound of Sb, Te, Hg or Tl can be too wide as well as too narrow."]}, "run_times": {"this_property": ["Our DFT code, r²SCAN relaxation in a fixed cell, 3 runs (20 atoms, 5×5×5 k-mesh): from 12 s (1 step) to 15 s (2 steps) on 16 vCPUs (AMD EPYC), summing to 42 s.", "Our DFT code, r²SCAN single point with band energies, 3 runs (20 atoms, 4×4×4 k-mesh, bands at 10 k-points): 65 to 66 s each on 4 vCPUs (Intel Xeon), summing to 3.3 min.", "Together these used 24 vCPU-minutes."]}}